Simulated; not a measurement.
{"material": "amorphous Hf₀.₇Ti₀.₃O₁.₄₅N₀.₃₆ on monolayer WSe₂", "family": "amorphous insulators on monolayer channels", "design": {"channel": "WSe2", "host": "Hf", "guest": "Ti", "share": 0.3, "nitrogen": 0.2}, "what": "one cell of amorphous Hf₀.₇Ti₀.₃O₁.₄₅N₀.₃₆", "formula": "Hf26Ti11N14O53", "method": "Quenched from the melt with the learned potential PET-MAD, which also gave the vibrations, and relaxed with its cell in r²SCAN (our DFT code). The gap with vibrations is from one snapshot, so its difference from the gap at rest is noisy. A gap is at Γ. It passes over one filled level for every 20 anions, and up to as many empty ones that are spread over fewer than ten atoms. The optical permittivity is from r²SCAN in VASP.", "check_against_measurements": {"summary": "This method failed its check, against 20 barriers for holes by photoemission on MoS₂ and WS₂ of one or more layers. A change of insulator was 1.31 eV off (root mean square), where 0.5 was allowed and predicting no change gives 1.28. The values were 1.0 eV off, and the worst, one each of TiO₂ and ZnO, 2.5 eV. Three changes of channel on silica were 0.95 eV off, against 0.57. Six conduction edges by internal photoemission were from 0.4 eV too low to 1.4 eV too high. These figures are from before hydrogen was tethered to the anions in the melt. The channel's gap, which the barrier for electrons subtracts, is unchecked, as are the density, the permittivity and the bonds.", "properties": {}}, "caveats": ["By our own rule, a cell is partly crystallised if its cations' strongest Bragg peak is over half a perfect crystal's. Glassy ones have 0.15 to 0.4 of it, and some lie between.", "The hybrid's gaps of these glasses can miss those of real films by about 2 eV either way. Silica's is 9.9 eV against a measured 8.9 (Afanas'ev and Stesmans, 2000)."], "quench_ps": 13.8, "partly_crystallised": false, "density_g_cm3": 7.804, "optical_permittivity_zz": 5.052, "gap_ev": {"r2scan": 2.928, "hse06": 3.86, "dielectric_dependent_pbe0": 4.187, "dielectric_dependent_pbe0_with_vibrations": 3.792}, "cations": {"Hf": {"anions_around": 6.346, "median_bond_angstrom": 2.135}, "Ti": {"anions_around": 5.0, "median_bond_angstrom": 1.918}}, "largest_force_left_ev_angstrom": 0.04, "structure_from_learned_potential": {"lattice_angstrom": [[11.029, 0.0, 0.0], [0.0, 11.029, 0.0], [0.0, 0.0, 11.029]], "sites_fractional": [["O", 0.5698, 0.7551, 0.8192], ["O", 0.9048, 0.6888, 0.1827], ["O", 0.1311, 0.8907, 0.6682], ["O", 0.8195, 0.1393, 0.6216], ["N", 0.4506, 0.2123, 0.6489], ["O", 0.9532, 0.4509, 0.125], ["Ti", 0.4024, 0.7134, 0.8391], ["Ti", 0.8645, 0.2055, 0.8562], ["Hf", 0.2772, 0.4752, 0.8669], ["O", 0.4301, 0.0375, 0.8605], ["Hf", 0.8805, 0.4474, 0.2995], ["O", 0.6436, 0.3572, 0.521], ["N", 0.712, 0.0897, 0.8506], ["Ti", 0.9809, 0.4754, 0.7561], ["Ti", 0.0363, 0.8848, 0.8124], ["O", 0.0394, 0.5409, 0.3663], ["Hf", 0.275, 0.8958, 0.3027], ["O", 0.1114, 0.1459, 0.5017], ["O", 0.3648, 0.5025, 0.0289], ["O", 0.0345, 0.2078, 0.1971], ["Hf", 0.7666, 0.9712, 0.0049], ["Hf", 0.0705, 0.7147, 0.2795], ["Hf", 0.5409, 0.1694, 0.8127], ["O", 0.7322, 0.557, 0.278], ["N", 0.1337, 0.9496, 0.9276], ["N", 0.2786, 0.0952, 0.0458], ["Hf", 0.3649, 0.2627, 0.0819], ["O", 0.8948, 0.9709, 0.8402], ["O", 0.2276, 0.3274, 0.1898], ["N", 0.8601, 0.3542, 0.7478], ["Hf", 0.254, 0.2504, 0.6045], ["O", 0.308, 0.4, 0.6979], ["O", 0.423, 0.9155, 0.205], ["O", 0.3469, 0.9457, 0.4832], ["Ti", 0.7283, 0.4268, 0.8712], ["N", 0.0231, 0.191, 0.9394], ["Hf", 0.8551, 0.7072, 0.5603], ["N", 0.1326, 0.8424, 0.4245], ["O", 0.0649, 0.474, 0.9068], ["Hf", 0.2537, 0.8045, 0.5687], ["N", 0.6482, 0.5546, 0.9764], ["O", 0.5115, 0.2669, 0.9609], ["O", 0.2027, 0.1364, 0.7291], ["Ti", 0.7094, 0.6864, 0.88], ["Hf", 0.5154, 0.5419, 0.1123], ["Hf", 0.5835, 0.9992, 0.2282], ["Hf", 0.9486, 0.6138, 0.0225], ["O", 0.2633, 0.6887, 0.2983], ["O", 0.8467, 0.5694, 0.8526], ["O", 0.7521, 0.7686, 0.7043], ["Ti", 0.1105, 0.5059, 0.519], ["O", 0.5994, 0.5767, 0.6267], ["Hf", 0.4702, 0.0794, 0.5156], ["Hf", 0.1041, 0.0267, 0.1106], ["N", 0.691, 0.7193, 0.4624], ["N", 0.3707, 0.8024, 0.9818], ["O", 0.9061, 0.8924, 0.6013], ["O", 0.6163, 0.3522, 0.7709], ["O", 0.3894, 0.7975, 0.6971], ["O", 0.522, 0.3789, 0.1729], ["O", 0.9088, 0.0275, 0.3762], ["O", 0.5838, 0.9469, 0.0309], ["Hf", 0.5712, 0.7642, 0.6225], ["Hf", 0.0305, 0.9806, 0.4958], ["O", 0.4459, 0.4776, 0.479], ["O", 0.0204, 0.7415, 0.9013], ["O", 0.1953, 0.3762, 0.4569], ["Ti", 0.1894, 0.139, 0.8912], ["O", 0.2363, 0.6544, 0.851], ["Hf", 0.7673, 0.984, 0.6936], ["Ti", 0.7705, 0.7315, 0.3023], ["O", 0.4918, 0.1492, 0.1608], ["O", 0.1136, 0.6311, 0.0979], ["O", 0.9117, 0.2965, 0.4073], ["O", 0.4382, 0.5453, 0.8007], ["O", 0.7867, 0.7833, 0.9815], ["O", 0.9229, 0.0063, 0.1105], ["Ti", 0.3741, 0.6107, 0.3969], ["O", 0.4352, 0.7307, 0.4854], ["N", 0.1451, 0.8557, 0.1674], ["Hf", 0.0817, 0.332, 0.0509], ["O", 0.9917, 0.6014, 0.6344], ["Hf", 0.6322, 0.533, 0.442], ["O", 0.6994, 0.8523, 0.2283], ["O", 0.3366, 0.1901, 0.4371], ["O", 0.0819, 0.3926, 0.6522], ["O", 0.5934, 0.0733, 0.3919], ["O", 0.7718, 0.3119, 0.2312], ["Hf", 0.1809, 0.2277, 0.3427], ["Hf", 0.49, 0.4218, 0.6559], ["Ti", 0.4158, 0.9659, 0.0096], ["Hf", 0.6459, 0.2575, 0.1047], ["O", 0.1937, 0.0565, 0.2798], ["Hf", 0.8696, 0.1434, 0.2506], ["O", 0.5956, 0.9571, 0.6238], ["O", 0.5036, 0.6031, 0.2877], ["N", 0.7788, 0.3021, 0.9677], ["O", 0.2293, 0.6186, 0.5347], ["O", 0.9152, 0.7568, 0.3934], ["Hf", 0.1864, 0.7723, 0.0002], ["O", 0.8221, 0.5045, 0.49], ["Hf", 0.8114, 0.3139, 0.5611], ["N", 0.2392, 0.3042, 0.9403], ["N", 0.7236, 0.096, 0.146]]}, "structure_after_r2scan": {"lattice_angstrom": [[11.28, 0.26, -0.121], [0.26, 10.742, 0.06], [-0.121, 0.06, 10.914]], "sites_fractional": [["O", 0.5664, 0.7527, 0.8208], ["O", 0.9048, 0.6986, 0.1823], ["O", 0.1315, 0.8904, 0.6645], ["O", 0.795, 0.1268, 0.5933], ["N", 0.4541, 0.2081, 0.6571], ["O", 0.9494, 0.4557, 0.1205], ["Ti", 0.403, 0.7096, 0.8393], ["Ti", 0.8927, 0.1858, 0.8724], ["Hf", 0.2728, 0.4753, 0.8508], ["O", 0.4013, 0.0424, 0.8625], ["Hf", 0.88, 0.4564, 0.2961], ["O", 0.6471, 0.3565, 0.519], ["N", 0.7186, 0.0589, 0.8588], ["Ti", 0.9816, 0.4631, 0.7597], ["Ti", 0.0527, 0.899, 0.812], ["O", 0.0365, 0.5428, 0.3697], ["Hf", 0.2728, 0.8915, 0.3014], ["O", 0.1033, 0.1438, 0.5013], ["O", 0.3548, 0.4959, 0.0229], ["O", 0.0333, 0.2143, 0.1951], ["Hf", 0.7508, 0.9651, 0.0286], ["Hf", 0.0653, 0.719, 0.2816], ["Hf", 0.5414, 0.1448, 0.8217], ["O", 0.7317, 0.5715, 0.2752], ["N", 0.1587, 0.9475, 0.928], ["N", 0.2896, 0.0959, 0.0597], ["Hf", 0.3701, 0.2861, 0.0882], ["O", 0.9332, 0.0199, 0.7982], ["O", 0.2238, 0.3316, 0.1913], ["N", 0.8734, 0.3328, 0.7493], ["Hf", 0.2538, 0.252, 0.6086], ["O", 0.3204, 0.4059, 0.6865], ["O", 0.4211, 0.9188, 0.2105], ["O", 0.3435, 0.9384, 0.4812], ["Ti", 0.7367, 0.41, 0.8696], ["N", 0.0448, 0.1913, 0.9482], ["Hf", 0.8482, 0.7039, 0.5598], ["N", 0.1302, 0.8433, 0.423], ["O", 0.0686, 0.482, 0.9073], ["Hf", 0.2551, 0.8004, 0.57], ["N", 0.6461, 0.5452, 0.9732], ["O", 0.5124, 0.2544, 0.9629], ["O", 0.2102, 0.128, 0.7258], ["Ti", 0.7065, 0.6778, 0.8781], ["Hf", 0.5004, 0.5688, 0.0934], ["Hf", 0.5711, 0.0131, 0.2373], ["Hf", 0.9458, 0.6262, 0.0187], ["O", 0.2588, 0.6849, 0.2964], ["O", 0.8458, 0.56, 0.8518], ["O", 0.7468, 0.7666, 0.7047], ["Ti", 0.1108, 0.5095, 0.5249], ["O", 0.6003, 0.5744, 0.6259], ["Hf", 0.4626, 0.0722, 0.5242], ["Hf", 0.103, 0.0363, 0.102], ["N", 0.6849, 0.731, 0.4585], ["N", 0.3809, 0.7713, 0.0022], ["O", 0.9045, 0.8817, 0.6015], ["O", 0.6251, 0.3337, 0.773], ["O", 0.3906, 0.8039, 0.6967], ["O", 0.5167, 0.4008, 0.1624], ["O", 0.9141, 0.0237, 0.3627], ["O", 0.5638, 0.9709, 0.031], ["Hf", 0.5667, 0.7657, 0.624], ["Hf", 0.024, 0.9781, 0.4995], ["O", 0.4523, 0.4691, 0.4725], ["O", 0.0218, 0.7554, 0.9056], ["O", 0.1889, 0.3748, 0.4595], ["Ti", 0.2254, 0.1356, 0.8919], ["O", 0.2366, 0.6647, 0.8388], ["Hf", 0.7681, 0.978, 0.6932], ["Ti", 0.7667, 0.742, 0.301], ["O", 0.4918, 0.1761, 0.187], ["O", 0.1094, 0.6255, 0.1022], ["O", 0.9121, 0.2954, 0.4029], ["O", 0.4394, 0.5426, 0.8043], ["O", 0.7884, 0.7761, 0.9784], ["O", 0.9178, 0.0223, 0.0888], ["Ti", 0.3776, 0.6036, 0.3893], ["O", 0.4342, 0.7197, 0.4863], ["N", 0.1405, 0.8578, 0.1642], ["Hf", 0.0896, 0.3424, 0.053], ["O", 0.9857, 0.5905, 0.6346], ["Hf", 0.6314, 0.5384, 0.4378], ["O", 0.696, 0.8612, 0.2059], ["O", 0.3268, 0.1851, 0.4446], ["O", 0.1021, 0.3908, 0.6689], ["O", 0.5857, 0.0636, 0.407], ["O", 0.7695, 0.3266, 0.229], ["Hf", 0.1691, 0.2253, 0.3457], ["Hf", 0.4998, 0.4106, 0.653], ["Ti", 0.4022, 0.9585, 0.0186], ["Hf", 0.6428, 0.2714, 0.1081], ["O", 0.1934, 0.0577, 0.274], ["Hf", 0.87, 0.1518, 0.244], ["O", 0.5881, 0.9597, 0.6391], ["O", 0.5006, 0.6109, 0.2795], ["N", 0.7851, 0.2855, 0.973], ["O", 0.2284, 0.6154, 0.5376], ["O", 0.9088, 0.7567, 0.3956], ["Hf", 0.1914, 0.7599, 0.008], ["O", 0.8159, 0.5057, 0.4881], ["Hf", 0.8117, 0.3043, 0.5583], ["N", 0.2465, 0.3059, 0.9353], ["N", 0.7147, 0.1015, 0.1611]]}, "run_times": ["r²SCAN and HSE06 on the channel in our DFT code, 2 runs (3 to 12 atoms): 24 to 45 s each on 16 vCPUs (AMD EPYC, Intel Xeon).", "melt, quench and vibrations of the glass with PET-MAD, 6 runs (104 atoms): 2,166 to 2,610 s each on 4 vCPUs (AMD EPYC).", "r²SCAN relaxation of the glass in our DFT code, 6 runs (104 atoms): 320 to 1,186 s each on 16 vCPUs (AMD EPYC, Intel Xeon).", "levels of the glass in our DFT code, once with HSE06 and twice with dielectric-dependent PBE0, 6 runs (104 atoms): 427 to 773 s each on 16 vCPUs (AMD EPYC, Intel Xeon).", "melt and quench of the film with PET-MAD, 16 runs (133 atoms): 2,144 to 3,457 s each on 4 vCPUs (AMD EPYC).", "relaxation of the sheet on the film with PET-MAD and D3, 16 runs (169 atoms): 366 to 717 s each on 4 vCPUs (AMD EPYC).", "r²SCAN+rVV10 relaxation of the stack in our DFT code, 16 runs (169 atoms): 132 to 255 s each on 16 vCPUs (AMD EPYC, Intel Xeon)."]}